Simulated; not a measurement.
{"material": "amorphous Al₂Sr₂O₅ on SiGe", "family": "amorphous insulators on silicon, germanium and other cubic channels", "design": {"channel": "SiGe", "host": "Sr", "guest": "Al", "share": 0.5, "nitrogen": 0}, "what": "one periodic stack of amorphous Al₂Sr₂O₅ and SiGe(001), with two interfaces", "formula": "Al28Sr28Ge44O86Si44", "method": "A stack is periodic, with two abrupt interfaces on SiGe(001), and has no native oxide, interlayer, hydrogen or fixed charge. The insulator has just enough extra anions to take the electrons of the faces' cut bonds. The channel is an unstrained, ordered cell of eight atoms, and not a random alloy. The insulator was melted and quenched between the faces by the learned potential PET-MAD, with every mass set to 25 u, under restraints that keep the channel whole, its back bonds free of anions, the anions apart and the film unpolarised. Then r²SCAN relaxed it for up to about eight steps at one k-point, with the channel's inner planes held, and lined up the two sides by the potentials at their atoms. The insulator's edges are medians over 6 cells of the glass alone, which PET-MAD quenched and r²SCAN relaxed. They are from PBE0 with 1/ε∞ of exact exchange, in one snapshot of PET-MAD's zero-point and 300 K vibrations. The channel's edges are HSE06's at r²SCAN's lattice, with the valence edge raised as spin–orbit coupling raises r²SCAN's. The code is our DFT code, but for the channel's lattice and spin–orbit shift and the glass's ε∞, which are VASP's.", "check_against_measurements": {"summary": "This method failed its check, against internal photoemission from one group on 12 channels and photoemission from seven groups on silicon. Between channels, a change in the insulator's conduction edge over the channel's valence edge was 0.68 eV off (root mean square), where 0.5 was allowed and predicting no change gives 0.70. A change of insulator was 0.69 eV off for electrons, against 0.64, and 0.87 for holes, against 0.92. Without silica, both were about twice as far off as predicting no change. Against internal photoemission, the conduction edges of insulators other than silica lay 0.5 eV too low on silicon, on average, and 0.5 eV too high on germanium. Barriers for holes were 0.7 eV too high on average, and Al₂O₃'s and HfO₂'s on silicon 0.9 to 2.3 eV too high. Nine of the alloy channels weren't compared, SiGe among them. The channel's gap, which the barrier for electrons subtracts, is unchecked, as are the density, the permittivity and the bonds.", "properties": {}}, "caveats": ["The potential feels no long-range field, and it sets where the ions near the interface end up, and so the interface's dipole. Melting eight pairs again in r²SCAN moved their mean barriers by up to 0.7 eV, and the standard errors leave that out.", "A stack has a gap if r²SCAN gives it over 0.3 eV at its one k-point. The others are averaged in, and the mean is unsound if they are the majority.", "By our own rule, a cell is partly crystallised if its cations' strongest Bragg peak is over half a perfect crystal's. Glassy ones have 0.15 to 0.4 of it, and some lie between.", "The hybrid's gaps of these glasses can miss those of real films by about 2 eV either way. Silica's is 9.9 eV against a measured 8.9 (Afanas'ev and Stesmans, 2000)."], "this_stack": {"electron_barrier_ev": 2.527, "hole_barrier_ev": 2.737, "r2scan_gap_at_one_k_point_ev": 1.036}, "mean_of_all_stacks": {"electron_barrier_ev": 2.245, "hole_barrier_ev": 3.019, "percent_with_a_gap": 80.0}, "partly_crystallised": false, "strongest_bragg_peak_of_the_cations": 0.171, "mean_atom_of_the_channel_faces": {"bonds_to_insulator_anions": 2.062, "bonds_to_insulator_cations": 0.062, "bonds_along_the_face": 0.0, "share_with_under_four_bonds": 0.0}, "largest_force_left_ev_angstrom": 0.468, "quench_ps": 13.8, "structure_from_learned_potential": {"lattice_angstrom": [[11.106, 0.0, 0.0], [0.0, 11.106, 0.0], [0.0, 0.0, 34.591]], "sites_fractional": [["Si", 0.9862, 0.0012, 0.3979], ["Ge", 0.2827, 0.275, 0.3916], ["Si", 0.0326, 0.5025, 0.4059], ["Ge", 0.2289, 0.7294, 0.4029], ["Si", 0.5232, 0.0141, 0.4029], ["Ge", 0.7011, 0.2514, 0.4064], ["Si", 0.4761, 0.4915, 0.4], ["Ge", 0.7926, 0.773, 0.4041], ["Si", 0.1248, 0.3802, 0.3584], ["Ge", 0.3926, 0.1184, 0.359], ["Si", 0.1212, 0.8788, 0.3623], ["Ge", 0.3778, 0.6328, 0.3604], ["Si", 0.6091, 0.382, 0.3601], ["Ge", 0.8669, 0.1431, 0.3643], ["Si", 0.6328, 0.8756, 0.364], ["Ge", 0.8923, 0.6174, 0.3655], ["Si", 0.0011, 0.251, 0.3217], ["Ge", 0.249, 0.0002, 0.3218], ["Si", 0.004, 0.7488, 0.3221], ["Ge", 0.2504, 0.506, 0.3199], ["Si", 0.5051, 0.2504, 0.3191], ["Ge", 0.7496, 0.0057, 0.3225], ["Si", 0.5082, 0.755, 0.3223], ["Ge", 0.75, 0.5037, 0.3237], ["Si", 0.1223, 0.125, 0.2809], ["Ge", 0.3778, 0.375, 0.2809], ["Si", 0.1223, 0.625, 0.2809], ["Ge", 0.3778, 0.875, 0.2809], ["Si", 0.6223, 0.125, 0.2809], ["Ge", 0.8778, 0.375, 0.2809], ["Si", 0.6223, 0.625, 0.2809], ["Ge", 0.8778, 0.875, 0.2809], ["Si", 0.0027, 0.0, 0.2408], ["Ge", 0.2472, 0.25, 0.2408], ["Si", 0.0027, 0.5, 0.2408], ["Ge", 0.2472, 0.75, 0.2408], ["Si", 0.5027, 0.0, 0.2408], ["Ge", 0.7472, 0.25, 0.2408], ["Si", 0.5027, 0.5, 0.2408], ["Ge", 0.7472, 0.75, 0.2408], ["Si", 0.1223, 0.375, 0.2007], ["Ge", 0.3778, 0.125, 0.2007], ["Si", 0.1223, 0.875, 0.2007], ["Ge", 0.3778, 0.625, 0.2007], ["Si", 0.6223, 0.375, 0.2007], ["Ge", 0.8778, 0.125, 0.2007], ["Si", 0.6223, 0.875, 0.2007], ["Ge", 0.8778, 0.625, 0.2007], ["Si", 0.0027, 0.25, 0.1605], ["Ge", 0.2472, 0.0, 0.1605], ["Si", 0.0027, 0.75, 0.1605], ["Ge", 0.2472, 0.5, 0.1605], ["Si", 0.5027, 0.25, 0.1605], ["Ge", 0.7472, 0.0, 0.1605], ["Si", 0.5027, 0.75, 0.1605], ["Ge", 0.7472, 0.5, 0.1605], ["Si", 0.1223, 0.125, 0.1204], ["Ge", 0.3778, 0.375, 0.1204], ["Si", 0.1223, 0.625, 0.1204], ["Ge", 0.3778, 0.875, 0.1204], ["Si", 0.6223, 0.125, 0.1204], ["Ge", 0.8778, 0.375, 0.1204], ["Si", 0.6223, 0.625, 0.1204], ["Ge", 0.8778, 0.875, 0.1204], ["Si", 0.0027, 0.0002, 0.0792], ["Ge", 0.2481, 0.2483, 0.0786], ["Si", 0.0117, 0.4964, 0.0801], ["Ge", 0.2453, 0.7513, 0.0797], ["Si", 0.5043, 0.0014, 0.0797], ["Ge", 0.7496, 0.2441, 0.0782], ["Si", 0.5108, 0.4942, 0.0809], ["Ge", 0.7491, 0.7466, 0.0805], ["Si", 0.1307, 0.3785, 0.0362], ["Ge", 0.3826, 0.1258, 0.0386], ["Si", 0.1174, 0.8729, 0.0383], ["Ge", 0.3858, 0.6254, 0.0451], ["Si", 0.6258, 0.369, 0.0377], ["Ge", 0.888, 0.1272, 0.0364], ["Si", 0.6263, 0.876, 0.0402], ["Ge", 0.8886, 0.6233, 0.0428], ["Si", 0.9984, 0.2663, 0.9957], ["Ge", 0.2565, 0.9874, 0.9992], ["Si", 0.9792, 0.7625, 0.9997], ["Ge", 0.2824, 0.5005, 0.9993], ["Si", 0.4778, 0.2757, 0.9969], ["Ge", 0.771, 0.9783, 0.9983], ["Si", 0.5298, 0.7197, 0.0062], ["Ge", 0.7851, 0.4767, 0.0029], ["O", 0.9165, 0.6058, 0.885], ["Sr", 0.2367, 0.7327, 0.5506], ["Sr", 0.5617, 0.3079, 0.6055], ["O", 0.2405, 0.5277, 0.5366], ["O", 0.4531, 0.4227, 0.7109], ["Sr", 0.4902, 0.0031, 0.944], ["Al", 0.7236, 0.2034, 0.848], ["Al", 0.0112, 0.296, 0.8117], ["O", 0.6138, 0.2474, 0.8148], ["O", 0.3692, 0.3983, 0.414], ["O", 0.299, 0.8229, 0.7014], ["O", 0.8519, 0.8503, 0.883], ["O", 0.7799, 0.8455, 0.7608], ["Sr", 0.2765, 0.4751, 0.6687], ["O", 0.3866, 0.3848, 0.9828], ["Sr", 0.8861, 0.3703, 0.908], ["O", 0.4125, 0.7452, 0.5875], ["Al", 0.9348, 0.847, 0.7738], ["Sr", 0.1867, 0.5398, 0.8882], ["O", 0.6367, 0.2513, 0.6673], ["O", 0.0128, 0.78, 0.7369], ["O", 0.6974, 0.3979, 0.7358], ["Al", 0.5171, 0.7805, 0.552], ["O", 0.4268, 0.1924, 0.7619], ["Sr", 0.2135, 0.4249, 0.4763], ["Al", 0.6744, 0.7475, 0.7828], ["O", 0.7267, 0.0452, 0.8415], ["O", 0.147, 0.0642, 0.7252], ["O", 0.4282, 0.3512, 0.5279], ["Al", 0.2005, 0.2478, 0.8557], ["O", 0.8607, 0.4026, 0.6707], ["O", 0.1493, 0.0681, 0.5592], ["Al", 0.7281, 0.8792, 0.9122], ["O", 0.5232, 0.2097, 0.9589], ["O", 0.4636, 0.059, 0.8364], ["Sr", 0.2825, 0.9425, 0.8563], ["O", 0.9995, 0.692, 0.9591], ["O", 0.6277, 0.632, 0.751], ["O", 0.5891, 0.6613, 0.5267], ["Sr", 0.8297, 0.8061, 0.5919], ["O", 0.568, 0.8419, 0.8078], ["Al", 0.1197, 0.0461, 0.7742], ["Al", 0.5613, 0.4859, 0.7417], ["Sr", 0.7257, 0.4452, 0.8037], ["O", 0.2663, 0.5948, 0.9573], ["O", 0.7876, 0.5307, 0.9524], ["O", 0.6108, 0.1197, 0.4191], ["O", 0.7156, 0.9888, 0.9498], ["O", 0.7347, 0.737, 0.9343], ["O", 0.1305, 0.318, 0.6483], ["O", 0.2365, 0.3325, 0.7276], ["Al", 0.6369, 0.6166, 0.9472], ["O", 0.7731, 0.7474, 0.4535], ["O", 0.1331, 0.6052, 0.4196], ["O", 0.4581, 0.1092, 0.5884], ["O", 0.8316, 0.175, 0.7108], ["O", 0.2589, 0.0705, 0.9547], ["Sr", 0.2093, 0.7189, 0.7568], ["O", 0.2481, 0.2214, 0.4377], ["Al", 0.0938, 0.2073, 0.5464], ["O", 0.179, 0.9198, 0.6194], ["Sr", 0.7426, 0.0973, 0.7667], ["O", 0.4209, 0.8495, 0.5128], ["O", 0.2845, 0.7669, 0.4493], ["Al", 0.3655, 0.4497, 0.8138], ["O", 0.6311, 0.6135, 0.9996], ["O", 0.0306, 0.8266, 0.5528], ["O", 0.6206, 0.8902, 0.5706], ["O", 0.2435, 0.5117, 0.7886], ["Sr", 0.2642, 0.1734, 0.6242], ["O", 0.7436, 0.6698, 0.8243], ["O", 0.0786, 0.3573, 0.8544], ["O", 0.7059, 0.1417, 0.5793], ["O", 0.8916, 0.3592, 0.9835], ["O", 0.3194, 0.7672, 0.8979], ["Sr", 0.0378, 0.2477, 0.7066], ["Sr", 0.936, 0.8841, 0.4896], ["Sr", 0.9557, 0.0136, 0.8499], ["Sr", 0.098, 0.8902, 0.6835], ["O", 0.9248, 0.0059, 0.5964], ["O", 0.3337, 0.8611, 0.9789], ["Al", 0.3181, 0.4127, 0.5613], ["Sr", 0.5109, 0.6785, 0.8623], ["O", 0.5954, 0.0297, 0.7202], ["Sr", 0.8963, 0.2397, 0.4788], ["O", 0.1513, 0.1064, 0.8816], ["O", 0.8713, 0.7707, 0.6567], ["O", 0.9449, 0.2443, 0.5602], ["O", 0.4996, 0.7286, 0.9587], ["Al", 0.3453, 0.8959, 0.4708], ["O", 0.0033, 0.4228, 0.443], ["O", 0.1175, 0.1736, 0.809], ["O", 0.0507, 0.2217, 0.954], ["O", 0.5743, 0.5423, 0.9099], ["O", 0.5331, 0.5506, 0.4379], ["O", 0.3764, 0.4115, 0.6083], ["O", 0.0174, 0.3815, 0.7699], ["Al", 0.1586, 0.1208, 0.462], ["O", 0.5046, 0.4641, 0.7903], ["O", 0.1215, 0.5514, 0.7165], ["O", 0.7143, 0.3183, 0.4519], ["Al", 0.87, 0.7225, 0.8511], ["Sr", 0.5654, 0.7465, 0.4644], ["O", 0.2548, 0.2973, 0.9049], ["Al", 0.8732, 0.6569, 0.9309], ["O", 0.0315, 0.0648, 0.4381], ["Al", 0.5901, 0.961, 0.841], ["O", 0.5951, 0.0039, 0.644], ["O", 0.2434, 0.0064, 0.4807], ["Al", 0.7565, 0.3096, 0.6956], ["O", 0.5877, 0.897, 0.8883], ["Al", 0.1805, 0.1766, 0.9274], ["Al", 0.1556, 0.445, 0.7524], ["O", 0.4059, 0.1687, 0.6834], ["Al", 0.0724, 0.9517, 0.583], ["O", 0.2197, 0.935, 0.7924], ["Al", 0.5975, 0.0321, 0.5931], ["O", 0.8623, 0.0575, 0.5156], ["Sr", 0.7691, 0.9371, 0.688], ["O", 0.107, 0.2241, 0.4962], ["O", 0.7077, 0.2847, 0.8894], ["O", 0.4611, 0.9442, 0.4387], ["Al", 0.3393, 0.7361, 0.9462], ["O", 0.345, 0.2899, 0.8312], ["Sr", 0.3901, 0.8713, 0.64], ["Sr", 0.9034, 0.608, 0.7049], ["O", 0.8875, 0.8714, 0.9892], ["Sr", 0.9778, 0.3884, 0.6139], ["Sr", 0.3839, 0.9843, 0.7414], ["Al", 0.5598, 0.1183, 0.6798], ["O", 0.8991, 0.8947, 0.4144], ["Sr", 0.3631, 0.1353, 0.529], ["Al", 0.4631, 0.1994, 0.81], ["O", 0.371, 0.5179, 0.8587], ["O", 0.864, 0.2502, 0.8258], ["Sr", 0.5864, 0.4558, 0.4977], ["O", 0.2102, 0.2945, 0.5638], ["Sr", 0.4832, 0.3553, 0.9015], ["Al", 0.3842, 0.2791, 0.7222], ["O", 0.9738, 0.7865, 0.8196], ["O", 0.9643, 0.0034, 0.7803], ["Al", 0.8528, 0.1079, 0.5637]]}, "structure_after_r2scan": {"lattice_angstrom": [[11.106, 0.0, 0.0], [0.0, 11.106, 0.0], [0.0, 0.0, 34.591]], "sites_fractional": [["Si", 0.9823, 0.9968, 0.4003], ["Ge", 0.2737, 0.2777, 0.389], ["Si", 0.0244, 0.5066, 0.4029], ["Ge", 0.221, 0.7339, 0.4037], ["Si", 0.5237, 0.0088, 0.4009], ["Ge", 0.6949, 0.2496, 0.4065], ["Si", 0.4693, 0.4886, 0.4016], ["Ge", 0.7842, 0.7722, 0.4038], ["Si", 0.1234, 0.3858, 0.3559], ["Ge", 0.3876, 0.1183, 0.3602], ["Si", 0.1163, 0.8791, 0.3623], ["Ge", 0.3747, 0.6356, 0.3626], ["Si", 0.605, 0.381, 0.3607], ["Ge", 0.8698, 0.1457, 0.3664], ["Si", 0.632, 0.8741, 0.3622], ["Ge", 0.8846, 0.6211, 0.3644], ["Si", 0.0006, 0.2516, 0.3213], ["Ge", 0.2473, 0.9988, 0.3217], ["Si", 0.0014, 0.7485, 0.3216], ["Ge", 0.2525, 0.5098, 0.3192], ["Si", 0.5019, 0.2484, 0.3194], ["Ge", 0.7525, 0.0071, 0.3227], ["Si", 0.5058, 0.7533, 0.322], ["Ge", 0.7471, 0.501, 0.3232], ["Si", 0.1223, 0.125, 0.2809], ["Ge", 0.3778, 0.375, 0.2809], ["Si", 0.1223, 0.625, 0.2809], ["Ge", 0.3778, 0.875, 0.2809], ["Si", 0.6223, 0.125, 0.2809], ["Ge", 0.8778, 0.375, 0.2809], ["Si", 0.6223, 0.625, 0.2809], ["Ge", 0.8778, 0.875, 0.2809], ["Si", 0.0027, 0.0, 0.2408], ["Ge", 0.2472, 0.25, 0.2408], ["Si", 0.0027, 0.5, 0.2408], ["Ge", 0.2472, 0.75, 0.2408], ["Si", 0.5027, 0.0, 0.2408], ["Ge", 0.7472, 0.25, 0.2408], ["Si", 0.5027, 0.5, 0.2408], ["Ge", 0.7472, 0.75, 0.2408], ["Si", 0.1223, 0.375, 0.2007], ["Ge", 0.3778, 0.125, 0.2007], ["Si", 0.1223, 0.875, 0.2007], ["Ge", 0.3778, 0.625, 0.2007], ["Si", 0.6223, 0.375, 0.2007], ["Ge", 0.8778, 0.125, 0.2007], ["Si", 0.6223, 0.875, 0.2007], ["Ge", 0.8778, 0.625, 0.2007], ["Si", 0.0027, 0.25, 0.1605], ["Ge", 0.2472, 0.0, 0.1605], ["Si", 0.0027, 0.75, 0.1605], ["Ge", 0.2472, 0.5, 0.1605], ["Si", 0.5027, 0.25, 0.1605], ["Ge", 0.7472, 0.0, 0.1605], ["Si", 0.5027, 0.75, 0.1605], ["Ge", 0.7472, 0.5, 0.1605], ["Si", 0.1223, 0.125, 0.1204], ["Ge", 0.3778, 0.375, 0.1204], ["Si", 0.1223, 0.625, 0.1204], ["Ge", 0.3778, 0.875, 0.1204], ["Si", 0.6223, 0.125, 0.1204], ["Ge", 0.8778, 0.375, 0.1204], ["Si", 0.6223, 0.625, 0.1204], ["Ge", 0.8778, 0.875, 0.1204], ["Si", 0.9995, 0.9998, 0.0792], ["Ge", 0.2472, 0.249, 0.0792], ["Si", 0.0072, 0.4995, 0.0806], ["Ge", 0.2424, 0.7544, 0.0802], ["Si", 0.5013, 0.0021, 0.0793], ["Ge", 0.7449, 0.2465, 0.0791], ["Si", 0.5069, 0.4971, 0.0811], ["Ge", 0.7454, 0.7487, 0.0809], ["Si", 0.1245, 0.3775, 0.0382], ["Ge", 0.3788, 0.127, 0.0378], ["Si", 0.1129, 0.8717, 0.0378], ["Ge", 0.3785, 0.6266, 0.0453], ["Si", 0.6194, 0.3702, 0.0383], ["Ge", 0.875, 0.1225, 0.038], ["Si", 0.6168, 0.8698, 0.0397], ["Ge", 0.8819, 0.6257, 0.0429], ["Si", 0.9849, 0.2657, 0.0011], ["Ge", 0.2527, 0.9859, 0.9993], ["Si", 0.9709, 0.7643, 0.9995], ["Ge", 0.2708, 0.5003, 0.0012], ["Si", 0.472, 0.28, 0.9967], ["Ge", 0.759, 0.9729, 0.9991], ["Si", 0.5198, 0.7146, 0.0041], ["Ge", 0.7737, 0.4809, 0.0044], ["O", 0.9013, 0.6139, 0.8855], ["Sr", 0.2196, 0.7147, 0.5449], ["Sr", 0.5327, 0.3153, 0.6078], ["O", 0.2333, 0.5046, 0.5347], ["O", 0.4217, 0.4293, 0.7153], ["Sr", 0.4771, 0.019, 0.9403], ["Al", 0.6926, 0.2056, 0.8544], ["Al", 0.9668, 0.3103, 0.8148], ["O", 0.5563, 0.2794, 0.844], ["O", 0.3639, 0.3919, 0.4148], ["O", 0.2682, 0.8419, 0.7022], ["O", 0.828, 0.86, 0.8808], ["O", 0.7522, 0.8315, 0.7632], ["Sr", 0.2356, 0.4653, 0.6723], ["O", 0.378, 0.3887, 0.9837], ["Sr", 0.8839, 0.3536, 0.914], ["O", 0.3805, 0.7553, 0.5855], ["Al", 0.9053, 0.8454, 0.7768], ["Sr", 0.1402, 0.576, 0.8831], ["O", 0.6014, 0.2572, 0.671], ["O", 0.9855, 0.7997, 0.7367], ["O", 0.6549, 0.3825, 0.7447], ["Al", 0.4973, 0.7884, 0.5536], ["O", 0.4245, 0.2088, 0.771], ["Sr", 0.1876, 0.4245, 0.4725], ["Al", 0.6414, 0.7486, 0.7868], ["O", 0.6784, 0.0611, 0.833], ["O", 0.1149, 0.0682, 0.7322], ["O", 0.4319, 0.3361, 0.539], ["Al", 0.1561, 0.2541, 0.8593], ["O", 0.8021, 0.4299, 0.6728], ["O", 0.112, 0.0436, 0.5438], ["Al", 0.708, 0.8767, 0.9125], ["O", 0.5139, 0.2215, 0.957], ["O", 0.4258, 0.0629, 0.8431], ["Sr", 0.2441, 0.9462, 0.8615], ["O", 0.9877, 0.6912, 0.9589], ["O", 0.5981, 0.6256, 0.7577], ["O", 0.5711, 0.6659, 0.5302], ["Sr", 0.8119, 0.8081, 0.5961], ["O", 0.5289, 0.8419, 0.8095], ["Al", 0.0815, 0.0463, 0.7807], ["Al", 0.5269, 0.4852, 0.748], ["Sr", 0.6812, 0.4641, 0.8137], ["O", 0.2499, 0.5954, 0.9597], ["O", 0.7768, 0.5253, 0.9527], ["O", 0.6138, 0.1114, 0.4176], ["O", 0.6942, 0.9794, 0.952], ["O", 0.7205, 0.7332, 0.9338], ["O", 0.085, 0.303, 0.6545], ["O", 0.2119, 0.3381, 0.7376], ["Al", 0.6249, 0.6079, 0.9447], ["O", 0.7669, 0.7424, 0.453], ["O", 0.1275, 0.6058, 0.4185], ["O", 0.4418, 0.1094, 0.5975], ["O", 0.8048, 0.1946, 0.7098], ["O", 0.2437, 0.0649, 0.9538], ["Sr", 0.1764, 0.7332, 0.7581], ["O", 0.1974, 0.2361, 0.4304], ["Al", 0.0777, 0.1968, 0.5441], ["O", 0.1598, 0.958, 0.6196], ["Sr", 0.6864, 0.1553, 0.7668], ["O", 0.4139, 0.86, 0.5121], ["O", 0.2627, 0.7813, 0.451], ["Al", 0.3254, 0.4575, 0.8189], ["O", 0.6197, 0.6074, 0.9975], ["O", 0.0172, 0.8116, 0.5572], ["O", 0.5977, 0.8945, 0.5762], ["O", 0.2038, 0.5278, 0.7962], ["Sr", 0.242, 0.1787, 0.6317], ["O", 0.7072, 0.6788, 0.8301], ["O", 0.0357, 0.3637, 0.8583], ["O", 0.6949, 0.1427, 0.5856], ["O", 0.8835, 0.3636, 0.9886], ["O", 0.2896, 0.7672, 0.9002], ["Sr", 0.0141, 0.249, 0.7174], ["Sr", 0.9242, 0.8854, 0.4919], ["Sr", 0.9066, 0.0455, 0.8559], ["Sr", 0.0683, 0.909, 0.6836], ["O", 0.9093, 0.0071, 0.5937], ["O", 0.3349, 0.8621, 0.9793], ["Al", 0.2989, 0.3923, 0.5637], ["Sr", 0.4818, 0.6832, 0.8646], ["O", 0.5647, 0.0386, 0.7258], ["Sr", 0.8806, 0.2354, 0.4784], ["O", 0.1123, 0.1104, 0.8848], ["O", 0.8533, 0.7898, 0.6602], ["O", 0.9274, 0.2352, 0.5572], ["O", 0.4846, 0.7144, 0.9565], ["Al", 0.345, 0.9057, 0.469], ["O", 0.9844, 0.4303, 0.4397], ["O", 0.0689, 0.1822, 0.813], ["O", 0.0331, 0.2139, 0.9602], ["O", 0.5697, 0.5326, 0.906], ["O", 0.5205, 0.5474, 0.4405], ["O", 0.3374, 0.4005, 0.6129], ["O", 0.986, 0.3956, 0.7736], ["Al", 0.1513, 0.1269, 0.462], ["O", 0.4637, 0.4681, 0.7956], ["O", 0.0985, 0.5573, 0.7204], ["O", 0.6995, 0.3157, 0.4523], ["Al", 0.8453, 0.7257, 0.8518], ["Sr", 0.5623, 0.7445, 0.467], ["O", 0.2167, 0.2977, 0.9082], ["Al", 0.8589, 0.653, 0.9319], ["O", 0.0286, 0.0458, 0.4426], ["Al", 0.555, 0.9649, 0.8407], ["O", 0.5755, 0.0042, 0.6507], ["O", 0.2699, 0.0381, 0.4748], ["Al", 0.7163, 0.3264, 0.6992], ["O", 0.5696, 0.8999, 0.8881], ["Al", 0.1541, 0.172, 0.9304], ["Al", 0.126, 0.457, 0.7584], ["O", 0.376, 0.173, 0.6926], ["Al", 0.0565, 0.9502, 0.5807], ["O", 0.1897, 0.9425, 0.7975], ["Al", 0.5827, 0.0351, 0.6005], ["O", 0.8249, 0.0531, 0.5136], ["Sr", 0.7396, 0.9345, 0.6981], ["O", 0.0931, 0.2324, 0.4948], ["O", 0.7616, 0.2002, 0.8982], ["O", 0.4635, 0.9291, 0.435], ["Al", 0.3231, 0.7348, 0.9477], ["O", 0.2973, 0.2974, 0.8347], ["Sr", 0.364, 0.8781, 0.6403], ["Sr", 0.8849, 0.6209, 0.7047], ["O", 0.8805, 0.873, 0.9884], ["Sr", 0.897, 0.2957, 0.6277], ["Sr", 0.3472, 0.9988, 0.7451], ["Al", 0.5301, 0.1215, 0.6842], ["O", 0.8884, 0.8939, 0.4143], ["Sr", 0.3546, 0.1175, 0.5361], ["Al", 0.4271, 0.2106, 0.8212], ["O", 0.3348, 0.5252, 0.864], ["O", 0.8112, 0.276, 0.824], ["Sr", 0.5672, 0.4521, 0.5013], ["O", 0.2033, 0.2616, 0.5651], ["Sr", 0.429, 0.371, 0.9046], ["Al", 0.3613, 0.2873, 0.7307], ["O", 0.9516, 0.7601, 0.8172], ["O", 0.9306, 0.9989, 0.788], ["Al", 0.8297, 0.1027, 0.5613]]}, "definitions": "The barrier for holes is the channel's valence edge less the insulator's, and that for electrons is the insulator's conduction edge less the channel's. By our own rule, the glass's valence edge passes over one filled level for every 20 anions, which in oxides usually puts it 0.2 to 0.7 eV under the highest, and with nitrogen can put it further. Its conduction edge passes over up to as many empty levels that are spread over fewer than ten atoms.", "run_times": ["r²SCAN and HSE06 on the channel's crystal in our DFT code (8 atoms): 40 s on 16 vCPUs (AMD EPYC).", "melt, quench and vibrations of the glass with PET-MAD, 6 runs (108 atoms): 1,453 to 2,055 s each on 4 vCPUs (AMD EPYC).", "r²SCAN relaxation of the glass in our DFT code, 6 runs (108 atoms): 130 to 742 s each on 16 vCPUs (AMD EPYC).", "levels of the glass in our DFT code, once with HSE06 and twice with dielectric-dependent PBE0, 6 runs (108 atoms): 203 to 327 s each on 16 vCPUs (AMD EPYC).", "melt and quench of the insulator on the channel with PET-MAD, 10 runs (230 atoms): 912 to 2,206 s each on 16 vCPUs (AMD EPYC).", "r²SCAN relaxation of the stack in our DFT code, 10 runs (230 atoms): 194 to 868 s each on 16 vCPUs (AMD EPYC, Intel Xeon)."]}